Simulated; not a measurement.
{"guest": "N", "face": "tetragonal WSi₂(112)", "about": "N on the face and between the atoms under it. That bears on whether it gathers at the face of a growing film of WSi2, or is buried in it. The face was cut from the crystal with a = 3.23, c = 7.86 Å, with Si outermost. Its outer atoms shift off their symmetric places, in patterns that lie within 0.02 eV a cell of one another.", "coverage": "8 N atoms in the cell, or 9.7 on each nm². One goes under the face while the others stay on their sites.", "method": "Plane-wave PAW DFT in VASP 6.6.1, with its usual datasets at 450 eV. rev-vdW-DF2 made the structures, from the proposals of the learned potential PET-MAD. RPBE, BEEF-vdW and r²SCAN+rVV10 are single points on those, with all lengths scaled to each one's own lattice. The face is an ideal one, in a small cell with no other defect, and energies are electronic unless they say otherwise. The slab is W20Si48, 10.4 Å thick with its lowest 20 atoms held, in a cell of 0.83 nm² by 24 Å. Its k-mesh is 3×2 shifted for structures and 4×4 shifted for energies, which are extrapolated from a Gaussian smearing of 0.2 eV, and have a dipole correction. The slab's runs have no spin, and each state was tested for a magnet from one start in rev-vdW-DF2. Against rev-vdW-DF2's, lengths are +0.5% in RPBE, +0.0% in BEEF-vdW, -0.6% in r²SCAN+rVV10. A depth is measured from the surface that a ball of radius 4 Å traces as it rolls over the film's nuclei. An atom is on the face where that is negative, shallow down to 2.15 Å, and deep from there to 4.3 Å.", "search": "PET-MAD relaxed 64 layers on the lone atom's sites, and DFT 3 of them. The layer is the lowest whose atoms all stay apart and on the face. It was then lowered by 1 move of a single atom to a better site on the face. The atom that goes under is PET-MAD's most weakly bound, among those whose removal moves no other by over 0.9 Å, if there are any. PET-MAD relaxed 480 starts of that atom, on the face and under it, and found 125 minima that leave the other atoms on their sites. DFT relaxed the lowest few of each zone. A zone's state is the lowest that ended there. Any structure in which whole planes of the film had slid was set aside, even if lower, since these values are for the unfaulted film. PET-MAD then tried 96 bands between near minima, and 48 pushes of the atom. A top is the highest saddle that DFT converged on the lowest route that was found between two states, and was followed down on both sides. A route may begin at any site on the face whose depth is less than −0.8 Å, since moves along the face are taken to be easier. A lower state or route may exist, and a hop this near the face needn't have the bulk's barrier. Last, as a test, each buried state with a film atom over 0.6 Å off its clean site was shaken at random, by about 0.08 Å an atom, and relaxed again. One such shake can miss an unstable state.", "known_errors": ["Our check against measurements, mostly quoted ones, had only lone atoms in pure metals, with no halogen and only two on a lattice site. It added the interstitials' zero-point energies. For the deepest H's energy against the enthalpy of solution in the bulk, in 14 cases (H), rev-vdW-DF2 was off by a mean 0.11 eV (24% of their mean size), and by 21% in the changes between them, which met our mark. The first figure is 42% in RPBE, 52% in BEEF-vdW and 23% in r²SCAN+rVV10. For the face's state against the deepest, beside the enthalpy of segregation, in 15 cases (C, S, Si and H), rev-vdW-DF2 was off by a mean 0.29 eV (23% of their mean size), and by 56% in the changes between them, which missed our mark. The first figure is 25% in RPBE, 25% in BEEF-vdW and 30% in r²SCAN+rVV10. Those on a lattice site were off by 0.70 eV (50%) and 0.75 eV (79%), against measurements that we had marked beforehand as weak.", "For the barriers against measured ones, most of which are of diffusion in the bulk and were set beside the inner hop's, in 15 cases (C, H, N and O), rev-vdW-DF2 was off by a mean 0.24 eV (18% of their mean size), and by 34% in the changes between them, which missed our mark. The first figure is 17% in RPBE, 19% in BEEF-vdW and 19% in r²SCAN+rVV10.", "In random samples, the differences between a case's states and tops moved by a mean 0.01 eV (1% of their mean size) and at most 0.10 eV, in 174 cases, with two more k-points each way in rev-vdW-DF2. Lone atoms' formation energies then moved by a mean 0.01 eV (1% of their mean size) and at most 0.14 eV, in 171 cases. The Bader charges' grid wasn't tested.", "Our DFT code, a second code with its own datasets, differed on the energies between states and tops by a mean 0.02 eV (1% of their mean size) and at most 0.14 eV, in 122 cases, and in r²SCAN+rVV10 by a mean 0.02 eV (1% of their mean size) and at most 0.15 eV, in 122 cases. It didn't repeat the formation energies.", "On lattice sites, a larger slab moved those differences in rev-vdW-DF2 by a mean 0.11 eV (13% of their mean size) and at most 0.53 eV, in 18 cases, and the formation energies by a mean 0.09 eV (5% of their mean size) and at most 0.59 eV, in 20 cases.", "Between the atoms, a larger slab moved those differences in rev-vdW-DF2 by a mean 0.08 eV (4% of their mean size) and at most 0.37 eV, in 9 cases, and the formation energies by a mean 0.05 eV (4% of their mean size) and at most 0.20 eV, in 9 cases.", "With three times the starts, on the same potential, 1 of 119 states and 1 of 15 tops were new or over 0.05 eV lower."], "states": {"on the face": {"mean_formation_energy_eV": {"from": "NH3 less 3/2 H2, in the gas", "rev-vdW-DF2": 0.03, "RPBE": 0.46, "BEEF-vdW": 0.16, "r²SCAN+rVV10": 0.07, "range": "0.43 eV, 239% of their mean size", "signs": "too near zero to tell"}, "in_rev-vdW-DF2": {"depth_Å": -0.98, "height_over_the_clean_face's_outermost_atoms_Å": 0.36, "nearest_neighbours_Å": {"Si": [1.69, 1.72], "W": [2.28]}, "nearest_other_guest_Å": 2.63, "bader_charge_e": -1.91, "largest_move_of_a_film_atom_Å": 1.78, "strain_energy_of_the_film_without_its_guests_on_the_structures_mesh_eV": 6.04, "wavenumbers_cm-1": "332 479 862", "it_and_its_neighbours_Å": "N 0.00 0.00 0.36; Si -1.45 -0.05 -0.50; Si 1.47 -0.86 0.09; W 0.89 1.33 -1.25; N 2.94 -0.13 0.96; N 0.82 -4.47 0.29; N 3.91 2.46 -0.18; N -0.93 4.17 0.81; N -4.38 -2.18 0.52; N -2.35 -4.25 0.37; N 1.20 2.27 0.92"}}, "shallow": {"energy_over_that_on_the_face_eV": {"rev-vdW-DF2": 0.22, "RPBE": 0.42, "BEEF-vdW": 0.41, "r²SCAN+rVV10": 0.35, "range": "0.20 eV, 57% of their mean size", "signs": "agree"}, "in_rev-vdW-DF2": {"depth_Å": 0.41, "height_over_the_clean_face's_outermost_atoms_Å": -1.11, "nearest_neighbours_Å": {"Si": [1.8, 1.87], "W": [2.16, 2.18, 2.25]}, "nearest_other_guest_Å": 2.49, "bader_charge_e": -1.88, "largest_move_of_a_film_atom_Å": 1.76, "strain_energy_of_the_film_without_its_guests_on_the_structures_mesh_eV": 6.41, "wavenumbers_cm-1": "428 531 693", "it_and_its_neighbours_Å": "N 0.00 0.00 -1.11; Si 0.09 -1.19 0.23; Si -0.11 1.82 -1.50; W -0.06 -0.79 -3.12; W -2.15 0.34 -1.18; W 2.20 0.46 -1.15; N 4.03 3.37 0.90; N 1.75 -0.84 0.67; N 0.30 -2.97 -0.05; N -4.56 -1.48 0.72; N -3.54 1.33 0.05; N -1.63 -0.91 0.53; N -2.42 -3.55 1.13"}}, "deep": {"energy_over_that_on_the_face_eV": {"rev-vdW-DF2": 2.45, "RPBE": 2.67, "BEEF-vdW": 2.73, "r²SCAN+rVV10": 2.84, "range": "0.39 eV, 15% of their mean size", "signs": "agree"}, "in_rev-vdW-DF2": {"depth_Å": 3.24, "height_over_the_clean_face's_outermost_atoms_Å": -4.29, "nearest_neighbours_Å": {"Si": [1.83, 1.85, 1.93], "W": [2.05]}, "nearest_other_guest_Å": 4.82, "bader_charge_e": -2.11, "largest_move_of_a_film_atom_Å": 1.74, "strain_energy_of_the_film_without_its_guests_on_the_structures_mesh_eV": 7.14, "wavenumbers_cm-1": "395 573 683", "it_and_its_neighbours_Å": "N 0.00 0.00 -4.29; Si -1.59 0.69 -3.71; Si 0.83 -0.54 -5.85; Si 0.72 1.78 -4.50; W 0.99 -0.78 -2.68; N -4.14 3.47 1.02; N 2.76 -0.80 0.46; N 1.32 -3.01 0.05; N -3.52 -1.29 0.81; N -2.39 1.43 0.56; N -0.49 -0.70 0.46; N -1.47 -3.34 1.06"}}}, "barriers": {"rates": "By transition-state theory for one atom, at kT/h over the highest in free energy of the top and the two states, with no tunnelling or count of equivalent paths. Only that atom vibrates, harmonically and as in rev-vdW-DF2, with modes under 50 cm⁻¹ raised to that. At a top it has the two modes across its own motion.", "°C": [200, 300, 400], "from the face to the shallow state": {"route": "PET-MAD's route has 2 saddles, of which DFT tried the highest 2. DFT tried the tops of 2 routes.", "inward": {"barrier_eV": {"rev-vdW-DF2": 1.38, "RPBE": 1.4, "BEEF-vdW": 1.37, "r²SCAN+rVV10": 1.46, "range": "0.09 eV, 6% of their mean size"}, "rev-vdW-DF2_zero_point_change_to_the_top_eV": -0.05, "rev-vdW-DF2_prefactor_at_300_°C_per_s": "1.1e+13", "log10_rate_constant_per_s": {"rev-vdW-DF2": [-1.2, 1.3, 3.1], "RPBE": [-1.4, 1.1, 2.9], "BEEF-vdW": [-1.1, 1.4, 3.2], "r²SCAN+rVV10": [-2.0, 0.6, 2.5], "range": [0.9, 0.8, 0.7]}}, "outward": {"barrier_eV": {"rev-vdW-DF2": 1.15, "RPBE": 0.98, "BEEF-vdW": 0.96, "r²SCAN+rVV10": 1.11, "range": "0.19 eV, 18% of their mean size"}, "rev-vdW-DF2_zero_point_change_to_the_top_eV": -0.05, "rev-vdW-DF2_prefactor_at_300_°C_per_s": "1.2e+13", "log10_rate_constant_per_s": {"rev-vdW-DF2": [1.3, 3.4, 4.9], "RPBE": [3.0, 4.8, 6.1], "BEEF-vdW": [3.3, 5.1, 6.3], "r²SCAN+rVV10": [1.7, 3.7, 5.2], "range": [2.0, 1.7, 1.4]}}, "top_in_rev-vdW-DF2": {"depth_Å": -0.74, "height_over_the_clean_face's_outermost_atoms_Å": -0.3, "nearest_neighbours_Å": {"Si": [1.74]}, "nearest_other_guest_Å": 2.75, "bader_charge_e": -1.65, "largest_move_of_a_film_atom_Å": 1.81, "strain_energy_of_the_film_without_its_guests_on_the_structures_mesh_eV": 5.9, "wavenumbers_cm-1": "263 655", "it_and_its_neighbours_Å": "N 0.00 0.00 -0.30; Si -0.35 0.21 -1.99; N 3.98 2.19 0.97; N 1.60 -2.08 0.52; N 0.20 -4.22 -0.12; N 4.44 -2.71 0.72; N -3.53 0.07 0.47; N -1.74 -2.14 0.40; N 2.02 4.31 1.07"}, "minima_on_its_two_sides_in_rev-vdW-DF2": {"outer": {"is": "on the face", "depth_Å": -0.91, "eV_against_the_top_on_the_structures_mesh": -0.81}, "inner": {"is": "on the face", "depth_Å": -0.63, "eV_against_the_top_on_the_structures_mesh": -0.17}}}, "from the shallow state to the deep state": {"route": "PET-MAD's route has 9 saddles, of which DFT tried the highest 4. DFT tried the tops of 3 routes.", "inward": {"barrier_eV": {"rev-vdW-DF2": 3.03, "RPBE": 3.01, "BEEF-vdW": 3.14, "r²SCAN+rVV10": 3.36, "range": "0.35 eV, 11% of their mean size"}, "rev-vdW-DF2_zero_point_change_to_the_top_eV": -0.02, "rev-vdW-DF2_prefactor_at_300_°C_per_s": "7.7e+12", "log10_rate_constant_per_s": {"rev-vdW-DF2": [-19.2, -13.5, -9.6], "RPBE": [-19.0, -13.4, -9.5], "BEEF-vdW": [-20.3, -14.5, -10.4], "r²SCAN+rVV10": [-22.7, -16.4, -12.1], "range": [3.7, 3.0, 2.6]}}, "outward": {"barrier_eV": {"rev-vdW-DF2": 0.8, "RPBE": 0.76, "BEEF-vdW": 0.82, "r²SCAN+rVV10": 0.87, "range": "0.11 eV, 14% of their mean size"}, "rev-vdW-DF2_zero_point_change_to_the_top_eV": -0.02, "rev-vdW-DF2_prefactor_at_300_°C_per_s": "7.6e+12", "log10_rate_constant_per_s": {"rev-vdW-DF2": [4.6, 6.0, 7.1], "RPBE": [5.0, 6.4, 7.4], "BEEF-vdW": [4.3, 5.8, 6.9], "r²SCAN+rVV10": [3.8, 5.4, 6.6], "range": [1.2, 1.0, 0.8]}}, "top_in_rev-vdW-DF2": {"depth_Å": 1.82, "height_over_the_clean_face's_outermost_atoms_Å": -2.65, "nearest_neighbours_Å": {"Si": [1.75, 1.86], "W": [1.93, 2.06]}, "nearest_other_guest_Å": 2.98, "bader_charge_e": -1.91, "largest_move_of_a_film_atom_Å": 1.78, "strain_energy_of_the_film_without_its_guests_on_the_structures_mesh_eV": 7.35, "wavenumbers_cm-1": "484 841", "it_and_its_neighbours_Å": "N 0.00 0.00 -2.65; Si -1.18 -1.20 -2.17; Si -0.90 1.10 -3.85; W 1.91 -0.06 -2.92; W -0.80 1.14 -1.13; N 1.17 -4.95 0.97; N 3.56 -0.21 0.38; N 2.10 -2.38 -0.07; N -2.79 -0.68 0.86; N -1.62 2.08 0.67; N 0.35 -0.07 0.31; N -0.69 -2.65 0.95"}, "minima_on_its_two_sides_in_rev-vdW-DF2": {"outer": {"is": "with one of the layer's guests under the face", "depth_Å": 1.52, "eV_against_the_top_on_the_structures_mesh": -0.35}, "inner": {"is": "deep", "depth_Å": 2.31, "eV_against_the_top_on_the_structures_mesh": -0.28}}}}, "doubts": ["Some of these results are doubtful; see the notes after them."], "notes_on_the_results": {"doubts": ["The layer has rebuilt the face, with one of the film's atoms 1.8 Å off its clean site. The film's sites are counted from that form, and other such forms may be lower.", "The state on the face isn't the lowest that was found. A structure with one of the layer's guests under the face lies 0.05 eV lower, in rev-vdW-DF2 on the structures' mesh, and such structures weren't sought for themselves."]}, "run_times": ["rev-vdW-DF2 single points on a crystal at several volumes in VASP (3 atoms): 327 s on 16 vCPUs (Intel Xeon).", "RPBE single points on a crystal at several volumes in VASP (3 atoms): 76 s on 16 vCPUs (Intel Xeon).", "BEEF-vdW single points on a crystal at several volumes in VASP (3 atoms): 552 s on 16 vCPUs (AMD EPYC).", "r²SCAN+rVV10 single points on a crystal at several volumes in VASP (3 atoms): 250 s on 16 vCPUs (AMD EPYC).", "a search with the learned potential PET-MAD, 11 runs (68 to 76 atoms): 22 to 5,635 s each on 16 vCPUs (AMD EPYC, Intel Xeon).", "rev-vdW-DF2 relaxation of a slab in VASP, with the learned potential PET-MAD choosing the steps, 23 runs (68 to 76 atoms): 391 to 2,058 s each on 16 vCPUs (AMD EPYC, Intel Xeon).", "rev-vdW-DF2 single point on a slab in VASP, with Bader's charges by critic2, 9 runs (68 to 76 atoms): 570 to 898 s each on 16 vCPUs (AMD EPYC, Intel Xeon).", "RPBE, BEEF-vdW and r²SCAN+rVV10 single points on a slab in VASP, 6 runs (68 to 76 atoms): 1,892 to 4,147 s each on 16 vCPUs (AMD EPYC, Intel Xeon).", "rev-vdW-DF2 test for spin in VASP (68 atoms): 1,015 s on 16 vCPUs (AMD EPYC).", "rev-vdW-DF2 test for spin, force constants of a guest, and single point without it in VASP, 6 runs (76 atoms): 1,828 to 2,242 s each on 16 vCPUs (AMD EPYC, Intel Xeon).", "rev-vdW-DF2 search for a saddle in VASP, with the learned potential PET-MAD choosing the steps, 12 runs (76 atoms): 877 to 1,861 s each on 16 vCPUs (AMD EPYC, Intel Xeon).", "rev-vdW-DF2 relaxations from a saddle's two sides in VASP, with the learned potential PET-MAD choosing the steps, 3 runs (76 atoms): 1,888 to 2,709 s each on 16 vCPUs (AMD EPYC, Intel Xeon).", "rev-vdW-DF2 band between two minima in VASP, with the learned potential PET-MAD choosing the steps, 3 runs (76 atoms): 724 to 8,501 s each on 32 vCPUs (AMD EPYC, Intel Xeon).", "rev-vdW-DF2 relaxation of a molecule, and its single points in four functionals, in VASP, 2 runs (2 to 4 atoms): 132 to 197 s each on 16 vCPUs (AMD EPYC, Intel Xeon)."]}